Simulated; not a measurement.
{"formula": "Mg3IrAg", "space_group": "Cmcm", "property": "optical response and colour of a metal", "method": {"name": "r²SCAN", "program": "dft", "known_error": "In our tests on 21 metals, its reflectance near 633 nm missed the measured one by 4 percentage points in the median, but by 19 to 28 in copper, TiN and AuAl₂, and in an earlier test by 38 in VN."}, "notes": ["The spectrum is that of independent particles, without local fields or spin–orbit coupling. The free electrons' damping isn't calculated, but taken as 0.1 eV. The transitions between bands are smeared by 0.1 eV, and their lifetimes, which would smooth peaks and dips, are left out.", "A reflectance is a flat surface's at normal incidence, and the colour is that of its mirror reflection in daylight. They and ε are means over polarisations. The film is free-standing and has that mean ε, and the sunlight is AM1.5G. The sphere is far smaller than the wavelength, and a value for a range is a mean over photon energy. The dip is the lowest clear local minimum from 390 to 750 nm, and its place is only rough.", "r²SCAN puts the filled d bands of Ag too high, so any transitions from them begin too low, in a true metal by some tenths of an eV.", "The lowest plasmon is taken as the first energy at which ε₁ rises through zero with an ε₂ under 2, or under 5 if that zero is sharp. The strongest peak of energy loss can lie far higher. Over 8 eV ε₁ often grazes zero, so the plasmon can be many eV wide, and another zero could have counted. Its energy hasn't been tested against measurement."], "structure": {"cell": {"a": 4.607, "b": 16.117, "c": 4.604}, "sites": [["Mg", "4c", 0, 0.0598, 0.25], ["Mg", "4c", 0, 0.2486, 0.25], ["Mg", "4c", 0, 0.4341, 0.25], ["Ir", "4c", 0, 0.8511, 0.25], ["Ag", "4c", 0, 0.6568, 0.25]], "relaxed_in": "r²SCAN", "starting_structure": "a calculated one from the Alexandria database"}, "values": {"unscreened_plasma_energy_of_free_electrons_eV": 5.34, "least_unscreened_plasma_energy_over_polarisations_eV": 4.49, "polarisation_of_plasmon_and_onset": "along c", "lowest_plasmon_eV": 12.03, "interband_onset_eV": null, "reflectance_percent": {"450 nm": 50, "550 nm": 57, "633 nm": 65, "650 nm": 66}, "permittivity_at_633_nm": {"ε1": -9.1, "ε2": 12}, "dip_in_reflectance": {"wavelength_nm": 480, "reflectance_percent": 48}, "interband_ε2": {"0.5 eV": 96, "0.75 eV": 58, "1 eV": 35, "1.25 eV": 26, "1.5 eV": 17, "2 eV": 12, "3 eV": 12, "5 eV": 3.3}, "plasmonic_quality_−ε1/ε2_at_633_nm": 0.74, "colour_CIELAB": {"L*": 80, "a*": 4, "b*": 7, "C*": 8}, "sunlight_absorbed_by_an_opaque_piece_percent": 32, "daylight_through_a_10_nm_film_percent": 35, "width_of_hyperbolic_range_eV": 0.0, "absorption_of_a_small_sphere_in_water_um2_per_um3": {"400 to 700 nm": 21, "700 to 1350 nm": 4.3}, "mean_interband_ε2_from_800_to_2500_nm": 42}, "ground_state": {"method": "r²SCAN", "program": "dft", "energy_above_hull_meV_per_atom": 47, "magnetic_order": "none"}, "notes_on_the_results": {"notes": ["The free electrons' plasma energy is 5.34 eV (5.7 along a, 4.5 along b and 5.7 along c). The plasmon is given for light polarised along c, where the crystal conducts best. With the transitions between bands, the lowest plasmon lies at 12.03 eV, where that polarisation's ε₁ rises through zero and ε₂, with the free electrons' part, is 1.3.", "Up to 8 eV, the mean ε₂ of the transitions between bands has a local peak of 13 at 2.9 eV. For light polarised along c, the ε₂ of the transitions between bands is already over 1 at 0.3 eV, the lowest energy that is looked at, so no onset is given. A clear window, in which it stays under 1 just above the plasmon, is looked for only where the plasmon lies under 5 eV.", "At 633 nm, depending on the polarisation, it reflects 68% along a, 62% along b and 63% along c, a contrast of 6 points.", "Between 0.5 and 5 eV, a small sphere of it in water absorbs with its most prominent peak at 4.88 eV, where its cross-section for each volume is 139 μm² per μm³ and ε is −2.7 + 3.1i for the polarisation that absorbs most. The sphere's plasmon needs ε₁ near −3.5 and a small ε₂."]}, "run_times": {"this_property": ["r²SCAN single point with independent-particle optics (10 atoms, 336 k-points, 168-point k-mesh for the optics, 130 bands, k·p interpolation between the k-points): 80 s on 4 vCPUs (AMD EPYC)."]}}